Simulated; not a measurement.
{"material": "amorphous Al₅₀Ba₂₄Si₁₈La₈ oxynitride with 22% N", "nominal_atomic_percent": {"Al": 21.51, "Ba": 10.33, "La": 3.44, "N": 12.53, "O": 44.44, "Si": 7.74}, "how_its_cells_were_made": "The learned potential PET-MAD-S 1.6 cooled 6 melts of about 99 atoms (starting temperature 3800 to 4200 K) at 84 to 91 K/ps, with its pressure corrected to DFT's, to 45% of their starting temperature, and then to 300 K in a few ps. VASP, in r²SCAN+rVV10 without spin, then relaxed each glass's atoms and volume at 0 K. Springs kept the hot anions from pairing. So fast a quench leaves more disorder than a real glass has, and the composition may really crystallise or unmix.", "cell": "Number 3 of 6. One cell's values scatter about the glass's.", "atoms_in_the_cell": {"Al": 21, "Ba": 11, "La": 3, "N": 12, "O": 43, "Si": 7}, "structure": {"method": "A learned potential's quench, last relaxed in r²SCAN+rVV10 by our DFT code.", "cubic_cell_side_angstrom": 11.363, "positions_angstrom": {"Al": [[2.57, 3.46, 9.58], [4.71, 1.42, 9.47], [4.81, 3.37, 7.18], [4.36, 11.25, 2.97], [1.19, 5.92, 11.06], [7.5, 8.57, 11.07], [8.18, 2.97, 0.72], [6.63, 9.88, 1.85], [6.68, 5.71, 6.22], [2.22, 6.82, 5.47], [6.68, 8.27, 8.03], [8.09, 6.57, 4.2], [7.8, 5.93, 1.24], [1.62, 0.93, 2.9], [6.04, 1.14, 0.61], [2.35, 3.88, 7.02], [0.76, 2.99, 0.65], [2.0, 0.76, 8.03], [4.64, 6.39, 3.92], [1.45, 10.28, 1.43], [9.85, 4.28, 2.8]], "Ba": [[9.82, 1.79, 5.12], [5.85, 4.52, 10.18], [9.54, 0.33, 1.27], [4.1, 9.8, 10.27], [7.66, 0.38, 8.61], [5.63, 3.07, 3.6], [10.25, 8.03, 1.91], [0.55, 9.88, 5.39], [10.52, 5.81, 6.71], [11.17, 8.69, 9.1], [4.78, 9.77, 5.74]], "La": [[3.5, 6.9, 8.38], [1.66, 4.17, 3.5], [10.35, 2.77, 9.28]], "N": [[0.07, 1.62, 11.05], [5.82, 0.35, 10.4], [0.75, 11.17, 8.94], [3.57, 4.46, 8.33], [4.31, 0.81, 4.5], [2.1, 2.31, 1.74], [3.63, 2.45, 10.64], [5.88, 8.64, 0.66], [8.81, 5.84, 2.71], [2.3, 0.02, 0.15], [3.44, 2.83, 6.09], [8.32, 6.98, 11.16]], "O": [[4.36, 6.72, 10.86], [8.61, 4.6, 0.18], [5.45, 9.88, 3.16], [2.66, 10.81, 2.79], [4.02, 7.29, 2.29], [1.68, 6.96, 9.75], [7.55, 9.03, 9.38], [1.62, 7.88, 6.7], [7.35, 9.12, 6.58], [8.35, 5.71, 5.71], [6.05, 5.94, 1.39], [6.94, 0.26, 1.82], [6.44, 2.87, 0.85], [9.69, 5.24, 9.17], [9.97, 8.43, 6.71], [0.28, 11.15, 2.65], [8.61, 1.96, 10.73], [8.26, 9.44, 1.11], [1.53, 2.69, 8.2], [8.84, 2.85, 2.37], [1.7, 5.18, 6.01], [0.09, 10.17, 0.08], [10.85, 6.32, 11.28], [9.33, 10.6, 5.38], [6.43, 6.54, 7.74], [1.9, 5.99, 1.33], [1.69, 6.99, 3.75], [1.31, 4.18, 10.66], [6.31, 6.45, 4.47], [1.66, 8.55, 1.62], [3.63, 0.46, 8.51], [9.43, 2.04, 7.47], [3.91, 7.16, 5.33], [4.45, 1.01, 1.52], [5.67, 2.45, 8.39], [4.97, 8.73, 8.1], [2.19, 0.3, 6.32], [5.95, 4.16, 6.15], [10.72, 4.15, 4.35], [3.88, 4.89, 3.58], [1.58, 1.79, 4.42], [8.69, 8.23, 4.38], [11.24, 4.04, 1.72]], "Si": [[8.81, 9.12, 5.78], [5.09, 7.18, 0.87], [0.8, 0.16, 10.6], [9.42, 5.83, 10.64], [3.0, 1.41, 5.34], [2.33, 7.23, 2.24], [3.1, 1.49, 0.6]]}}, "density": {"method": "The volume that VASP's r²SCAN+rVV10 gave after the learned potential's quench.", "known_error": "It was 4% from the measured density (root mean square) in 45 oxide glasses and dense films.", "g_per_cm3": 4.01}, "thermal_conductivity": {"method": "Calculated by the harmonic theory of Allen and Feldman, in r²SCAN+rVV10 without spin, by our plane-wave PAW DFT code. That relaxed the cell's atoms again at its volume, to 0.003 eV/Å, and found its force constants by perturbation theory, at 500 eV and Γ. They were interpolated to 4×4×4 wavevectors, with the long-ranged forces of the Born charges. A mode's diffusivity sums its couplings to the others by the heat flux, and we gave that sum's delta function a Gaussian's standard deviation of 1.3 meV, which is four spacings of the lower half of the modes. The modes have Bose–Einstein statistics, and the structure is frozen at every temperature. Anharmonicity, the long free paths of sound waves, any electrons' heat and a film's interfaces are left out.", "known_error": "It usually reads low, and it failed its check on films. For about 55 bulk oxide glasses at room temperature, it gave a median 0.8 of the measured value, and 0.65 to 1.1 for eight in ten. About a quarter of those were measured as diffusivities, which we multiplied by our own heat capacities. For 19 oxide and nitride films the median was 0.8 too, but that range was 0.5 to 1.6, and it predicted the changes between one laboratory's films no better than assuming none. In–Zn and In–Ga–Zn oxides read 0.45 to 0.75, and no oxide of Hf or Zr could be checked. Other temperatures are nearly unchecked, and the cold values can be much lower still, as Si₃N₄'s was at 100 K.", "at_300_k_w_per_m_k": 0.638, "along_x_y_and_z_at_300_k_w_per_m_k": [0.588, 0.595, 0.729], "by_temperature_w_per_m_k": {"100 K": 0.315, "150 K": 0.438, "200 K": 0.527, "250 K": 0.591, "300 K": 0.638, "400 K": 0.698, "500 K": 0.732, "600 K": 0.754}}, "dielectric_response": {"method": "Perturbation theory in r²SCAN+rVV10 by our DFT code, on a shifted 2×2×2 mesh, with the ions' part from the harmonic modes at Γ. One soft mode can dominate that part in a cell.", "known_error": "These weren't themselves checked against measurements. In 356 oxide cells both constants were a median 2% above those of a method in VASP, whose static constant erred by about 25% against measured oxides. That one was 1.6 to 1.8 times too high for five of nine films with much La or Zr, and only 0.4 to 0.6 of the four highest measured constants, those of Nb₂O₅, SrTa₂O₆, LaLuO₃ and a bismuth borate.", "electronic_dielectric_constant": 3.23, "static_dielectric_constant": 11.0, "mean_born_charges_e": {"Al": 2.51, "Ba": 2.64, "La": 3.81, "N": -2.31, "O": -2.01, "Si": 2.99}}, "run_times": ["r²SCAN+rVV10 relaxation, perturbation theory with a field and Allen–Feldman sums in our DFT code (97 atoms): 444 s on 16 vCPUs (AMD EPYC)."]}